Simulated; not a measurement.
{"formula": "Ca3SiO", "space_group": "Pm-3m", "property": "surface energy and band edges", "of": {"face": "(1 1 0)", "termination": "half a plane of Ca, with CaSiO at 1.66 Å beneath it as cut"}, "method": {"name": "r²SCAN on a slab, with HSE06 for the band edges that are marked so", "program": "dft", "known_error": "In our tests on ten faces, ionisation energies were on average 0.4 eV off in HSE06 and 0.8 in r²SCAN, and up to 1.1 and 1.7 too low (MgO), and seven faces' affinities 0.3 and 0.4 eV off on average, and up to 0.9 and 1.2; the surface energy is untested."}, "notes": ["The band edges are the crystal's own, and leave out the face's states in the gap.", "The cut leaves half of one plane on each side, and a face that ends in a whole plane can have very different values.", "The cut breaks 19.2 Ca–Si (3.32 Å) and 6.4 Ca–O (2.35 Å) bonds per nm², for the two new faces together.", "The slab is bare and stoichiometric. A learned potential (PET-OMat) chose its cut and starting positions, from which r²SCAN relaxed it, with its middle held. A reconstruction may have been missed."], "caution": "Some of these results are doubtful; see the notes after them.", "values": {"surface_energy_J_per_m2": 0.85, "ionisation_energy_eV": 1.58, "electron_affinity_eV": 1.41, "ionisation_energy_hse06_eV": 1.65, "electron_affinity_hse06_eV": 1.19, "gap_at_face_eV": 0.01, "empty_surface_states_below_conduction_bottom_eV": 0.17, "tensile_surface_stress_averaged_over_directions_N_per_m": 0.6, "outer_atoms_move_out_from_slab_middle_A": {"Ca": -0.44}}, "structure": {"cell": {"a": 4.696}, "sites": [["Ca", "3c", 0, 0.5, 0.5], ["Si", "1a", 0, 0, 0], ["O", "1b", 0.5, 0.5, 0.5]], "relaxed_in": "r²SCAN", "starting_structure": "a calculated one from the Open Quantum Materials Database", "slab": {"atoms": 35, "thickness_A": 23.2, "surface_cell": {"a": 4.7, "b": 6.64, "gamma": 90.0}}}, "ground_state": {"method": "r²SCAN", "program": "dft", "energy_above_hull_meV_per_atom": 0, "magnetic_order": "none"}, "notes_on_the_results": {"notes": ["Those differ slightly, which adds to the error of any difference between the runs, and can by itself fail a check.", "The ionisation energy lies outside the usual range, so it may be wrong.", "The surface stress isn't converged with thickness: a thinner slab gives 0.9 N/m.", "The remaining notes are on the crystal's structure and ground state.", "In r²SCAN, a gap as narrow as this crystal's is often half the real one, or less."]}, "run_times": {"this_property": ["The learned potential PET-OMat, first guess at the structure, which DFT may not use (5 atoms): 8 s on 4 vCPUs (AMD EPYC).", "The learned potential PET-OMat, screening and relaxations of candidate slabs, 3 runs (at most 128 atoms): from 47 s (1 face) to 1.9 min (7 faces) on 16 vCPUs, summing to 3.5 min.", "r²SCAN relaxation in a fixed cell, 7 runs (cell with vacuum): from 20 s (25 atoms, 20 k-points, 6 steps) to 93 s (90 atoms, 9 k-points, 5 steps) on 16 vCPUs (AMD EPYC), summing to 5.6 min.", "r²SCAN single point, 9 runs: from 6 s (5 atoms, 288 k-points) to 46 s (25 atoms, 36 k-points, cell with vacuum) on 4 vCPUs, summing to 3.8 min.", "r²SCAN single point, 10 runs: from 13 s (10 atoms, 1,008 k-points) to 1.8 min (45 atoms, 72 k-points, cell with vacuum) on 16 vCPUs (AMD EPYC), summing to 7.8 min.", "r²SCAN single point with band energies, 2 runs (cell with vacuum): 49 s (35 atoms, 30 k-points, bands at 22 k-points) and 2.3 min (90 atoms, 9 k-points, bands at 12 k-points) on 16 vCPUs (AMD EPYC).", "r²SCAN single point with band energies, 2 runs (5 atoms, bands at 1 k-point): 4 s (128 k-points) and 5 s (256 k-points) on 4 vCPUs (Intel Xeon).", "HSE06 single point (5 atoms, 128 k-points): 7 s on 16 vCPUs (AMD EPYC).", "HSE06 single point with band energies (5 atoms, 128 k-points, bands at 2 k-points): 10 s on 16 vCPUs (AMD EPYC).", "HSE06 single point, 2 runs (cell with vacuum): 52 s (25 atoms, 12 k-points) and 7.9 min (60 atoms, 4 k-points) on 16 vCPUs.", "r²SCAN single point (30 atoms, 15 k-points, cell with vacuum): 51 s on 4 vCPUs (AMD EPYC).", "HSE06 single point (30 atoms, 15 k-points, cell with vacuum): 11 min on 16 vCPUs (AMD EPYC).", "Together these used 11 vCPU-hours.", "These runs were for 5 cuts of its faces together."]}}